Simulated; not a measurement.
{"formula": "K2PdO3", "space_group": "P6_3/mcm", "property": "effective masses", "method": {"name": "r²SCAN without spin–orbit coupling or phonons, as the bare bands' conductivity masses, averaged over each edge's carriers at 300 K", "program": "The DFT code and BoltzTraP2 26.3.1"}, "notes": ["A carrier's mass is the harmonic mean over directions.", "The distance to the next band is the least at one k-point, among the states within 0.1 eV of the edge.", "The remaining notes are on the crystal's structure and ground state.", "In our tests on compounds of Rh, Ir, Pd, Pt or Au with oxygen or a halogen, the gap in r²SCAN was typically 30 to 50% narrower than HSE06's, which may itself be too wide."], "caution": "Some of these results are doubtful; see the notes after them.", "structure": {"cell": {"a": 5.974, "c": 5.663}, "sites": [["K", "4d", "1/3", "2/3", 0], ["Pd", "2b", 0, 0, 0], ["O", "6g", 0.2474, 0, 0.25]], "relaxed_in": "r²SCAN", "starting_structure": "a calculated one from the Alexandria database"}, "values": {"electron_mass_mₑ": 3.0, "electron_masses_by_direction_mₑ": {"in the ab plane": 7.0, "along c": 1.4}, "electron_density_of_states_mass_mₑ": 17, "effective_density_of_conduction_states_at_300_K_per_cm3": 1.8e+21, "conduction_bottom_at": "L", "distance_to_the_next_conduction_band_eV": 0.0, "hole_mass_mₑ": 3.4, "hole_masses_by_direction_mₑ": {"in the ab plane": 14, "along c": 1.4}, "hole_density_of_states_mass_mₑ": 8.2, "effective_density_of_valence_states_at_300_K_per_cm3": 5.9e+20, "valence_top_at": "M", "distance_to_the_next_valence_band_eV": 0.0}, "ground_state": {"method": "r²SCAN", "program": "dft", "energy_above_hull_meV_per_atom": 0, "magnetic_order": "none"}, "notes_on_the_results": {"notes": ["Two bands meet at the conduction bottom, to within 5 meV.", "The gap of these bands, 1.92 eV, is well under HSE06's with spin–orbit coupling, 3.34, so their edges may be other states than the real ones, or have other shapes."], "on_the_method": {"known_error": "We have no test on bands as narrow as its holes', whose masses depend strongly on the functional, and whose real carriers often hop as small polarons."}}, "run_times": {"this_property": ["r²SCAN single point with band energies, 2 runs (12 atoms, 4×4×4 k-mesh): 4 s (bands at 1 k-point) and 10 s (bands at 40 k-points) on 4 vCPUs (AMD EPYC).", "r²SCAN single point with band energies, 5 runs (12 atoms, 4×4×4 k-mesh): from 7 s (bands at 212 k-points) to 15 s (bands at 320 k-points) on 16 vCPUs, summing to 55 s.", "BoltzTraP2, band interpolation and Boltzmann transport (12 atoms, 6 bands, 677 irreducible k-points): 37 s on 4 vCPUs (AMD EPYC).", "Together these used 18 vCPU-minutes."]}}